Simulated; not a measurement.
{"formula": "NbCo2B2", "space_group": "P2_1/m", "property": "orbital make-up of the electronic states", "method": {"name": "r²SCAN, with Löwdin's projections of the states", "program": "our DFT code", "known_error": "In our tests on 61 crystals, our DFT code and VASP agreed within 0.05 eV on a centre and 1 point on a share nine times in ten, but another choice of orbitals often changes a share by 10 to 60% of itself, and typically moves a centre by 0.1 eV, or by 0.3 for an early metal's d and 0.7 for a metal's p."}, "notes": ["Our DFT code projects the states on free atoms' orbitals, made orthogonal by Löwdin's method, and our own script averages over energy, so counts and shares are approximate.", "A shell's centre is the mean energy of the middle 80% of its filled states, over all its element's atoms, and its marks are the means around their 10% and 90% points. Its count includes its share of the bonds, so a formally empty shell has one too.", "Energies are from the Fermi level, and states are counted down to −12 eV, or −17 for Nb 4d and B 2p. A shell may have gaps between its marks, so its centre is a mean and needn't be a level. Weight in a distant band can pull a mark far out, and the centre too.", "Densities of states are of both spins, and are converged to about 5%, except beside narrow peaks and in dips. Those at the Fermi level are averaged over about 0.1 eV, so beside a steep edge they take in its tail.", "The rest of the states lies in shells that aren't named, such as most elements' outer s, or in no orbital, as between the atoms. Most metals' empty p shells aren't projected on, so their neighbours' counts and shares take in part of that weight.", "The remaining notes are on the crystal's structure and ground state.", "r²SCAN puts the magnetic metals Cr, Fe and Co too low in energy beside many of their compounds, so one that has been made can seem unstable, most of all where that element is among its competing phases."], "caution": "The crystal's structure or ground state is in some doubt; see the notes after the results.", "values": {"filled_shells": {"Nb 4d": {"electrons_per_atom": 4.1, "centre_eV": -3.11, "lower_mark_eV": -7.4, "upper_mark_eV": -0.5}, "Co 3d": {"electrons_per_atom": 7.8, "centre_eV": -2.31, "lower_mark_eV": -4.9, "upper_mark_eV": -0.7}, "B 2p": {"electrons_per_atom": 2.6, "centre_eV": -4.34, "lower_mark_eV": -7.7, "upper_mark_eV": -1.5}}, "states_at_the_fermi_level_per_eV_per_atom": 0.44, "mean_states_per_eV_per_atom_in_ranges_from_the_fermi_level": {"−1.5 to 0 eV": 0.92, "−0.3 to 0 eV": 0.56, "0 to 0.3 eV": 0.41, "0 to 1.5 eV": 0.48}, "shares_at_the_fermi_level_percent": {"Co 3d": 53, "Nb 4d": 26, "B 2p": 15, "the rest": 6}, "states_at_the_fermi_level_per_eV_per_atom_of_its_element": {"Nb 4d": 0.58, "Co 3d": 0.57, "B 2p": 0.16}}, "structure": {"cell": {"a": 3.628, "b": 3.272, "c": 8.153, "beta": 95}, "sites": [["Nb", "2e", 0.2075, 0.25, 0.2536], ["Co", "2e", 0.3392, 0.25, 0.904], ["Co", "2e", 0.7502, 0.25, 0.4972], ["B", "2e", 0.2786, 0.25, 0.6498], ["B", "2e", 0.8563, 0.25, 0.9859]], "relaxed_in": "r²SCAN", "starting_structure": "a calculated one from the Alexandria database"}, "ground_state": {"method": "r²SCAN", "program": "our DFT code", "energy_above_hull_meV_per_atom": 69, "magnetic_order": "none"}, "notes_on_the_results": {"notes": ["Within 1.5 eV of the Fermi level the density of states, per eV and atom and averaged over about 0.1 eV, is highest (1.34) at −1.05 eV. Within 1.5 eV of the Fermi level it is lowest (0.21) at +0.55 eV.", "The remaining notes are on the crystal's structure and ground state.", "Another structure of this formula, one from OQMD in space group I4/mmm, lies 53 meV per atom below the crystal."]}, "run_times": {"this_property": ["Our DFT code, r²SCAN single point with density of states (10 atoms, 550 k-points, 2,880-point k-mesh for the density of states): 37 s on 16 vCPUs (Intel Xeon)."]}}